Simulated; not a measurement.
{"formula": "PtAu2Sn3", "space_group": "R-3c", "property": "relaxed structure and formation energy", "method": {"name": "r²SCAN", "program": "dft", "known_error": "On alloys and other crystals with few anions or none in our tests, it missed measured formation enthalpies by 0.05 eV per atom and volumes by 1.5% on average. Its competing phases and elements may have used any of our builds. Put on one zero, their energies agreed within 0.13 meV per atom in nine of ten, but about one magnetic run in fifty ended in another state."}, "notes": ["A learned potential took the relaxation's first steps, and DFT finished it. No distortion of lower symmetry was looked for, except any that an order of spins or orbitals brings, so the crystal may be unstable against one.", "The values with spin–orbit coupling rest on a further run, with no atom moved. All the others leave it out.", "The hull is built from a list of measured and predicted phases of these elements, in the same method. Most of those were relaxed by a learned potential and then loosely by DFT, which in a few left the potential's cell as it was.", "In our tests the cohesive energies of 22 transition metals missed by 0.4 eV per atom on average, and a compound carries its elements' errors in proportion.", "The states at the Fermi level are averaged over about 0.1 eV.", "The formation energy is relative to fcc Pt, fcc Au and grey Sn.", "Our list of phases has no other structure of this formula, so none was compared.", "r²SCAN puts grey tin, the reference for Sn, about 0.1 eV per atom too far below white tin, the metal (against the real difference in Mehl et al., arXiv:2010.07168). So a metal's formation energy can be about 0.1 eV too high for each Sn atom, as our fit to measured intermetallics also finds, with a wide scatter. That changes its energy above the hull only where elemental Sn is a competing phase."], "structure": {"cell": {"a": 7.343, "c": 16.856}, "sites": [["Pt", "6b", 0, 0, 0], ["Au", "12c", 0, 0, 0.1687], ["Sn", "18e", 0.3447, 0, 0.25]], "relaxed_in": "r²SCAN", "before_relaxation": {"source": "a calculated one from the Alexandria database", "space_group": "R-3c", "cell": {"a": 7.422, "c": 17.079}, "sites": [["Pt", "6b", 0, 0, 0], ["Au", "12c", 0, 0, 0.1687], ["Sn", "18e", 0.345, 0, 0.25]]}}, "values": {"formation_energy_eV_per_atom": -0.271, "energy_above_hull_meV_per_atom": 19, "cohesive_energy_eV_per_atom": 3.99, "band_gap_eV": 0.0, "states_at_fermi_level_per_eV_per_atom": 0.34, "unenhanced_sommerfeld_coefficient_mJ_per_K2_per_mol_of_atoms": 0.8, "density_g_per_cm3": 11.96, "volume_Å3_per_atom": 21.87, "magnetic_order": "none", "formation_energy_with_spin_orbit_eV_per_atom": -0.268, "band_gap_with_spin_orbit_eV": 0.0, "states_at_fermi_level_with_spin_orbit_per_eV_per_atom": 0.34, "dimensions_of_bonding": 3, "is_polar": false, "nearest_neighbours_Å": {"Au–Au": 2.74, "Pt–Sn": 2.79}, "neighbours": {"Pt": "6 Sn at 2.79 Å and 2 Au at 2.84 Å", "Au": "1 Au at 2.74 Å, 6 Sn (3 at 2.80 and 3 at 2.88 Å) and 1 Pt at 2.84 Å", "Sn": "2 Pt at 2.79 Å and 4 Au (2 at 2.80 and 2 at 2.88 Å)"}, "shortest_distances_of_other_pairs_Å": {"Sn–Sn": 3.7}, "lowest_mixture_of_other_formulas": [{"formula": "AuSn", "space_group": "P6_3/mmc", "share_of_atoms": 0.667, "formation_energy_eV_per_atom": -0.13, "structure_is_from": "the Materials Project"}, {"formula": "PtSn", "space_group": "P6_3/mmc", "share_of_atoms": 0.333, "formation_energy_eV_per_atom": -0.607, "structure_is_from": "the Materials Project"}], "energy_above_that_mixture_meV_per_atom": 19}, "notes_on_the_results": {"notes": ["The relaxed crystal is itself among the listed phases, one from Alexandria.", "No lower state came from starting with parallel or opposed spins."]}, "run_times": {"relaxation_and_ground_state": ["The learned potential PET-MAD, first guess at the structure, which DFT may not use (12 atoms): 10 s on 4 vCPUs (AMD EPYC).", "r²SCAN single point, 8 runs (12 atoms): from 16 s (5×5×5 k-mesh, light settings) to 45 s (5×5×5 k-mesh, spin-polarised, light settings) on 4 vCPUs (Intel Xeon), summing to 4.0 min.", "r²SCAN single point, 4 runs (spin-polarised, light settings): from 3 s (12 atoms, 5×5×5 k-mesh) to 76 s (24 atoms, 108 k-points) on 16 vCPUs, summing to 3.2 min.", "r²SCAN relaxation, 2 runs (12 atoms, 4 steps): 20 s (175 k-points) and 27 s (7×7×7 k-mesh) on 16 vCPUs (Intel Xeon).", "r²SCAN single point with band energies (12 atoms, 243 k-points, bands at 111 k-points): 28 s on 16 vCPUs (Intel Xeon).", "r²SCAN single point with density of states (12 atoms, 4×4×4 k-mesh, 8×8×8 k-mesh for the density of states): 43 s on 4 vCPUs (Intel Xeon).", "r²SCAN+SOC single point with density of states (12 atoms, 4×4×4 k-mesh, 8×8×8 k-mesh for the density of states): 41 s on 16 vCPUs (Intel Xeon).", "Together these used 1.7 vCPU-hours."]}}